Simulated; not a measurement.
{"formula": "La2Pd2AsPO2", "space_group": "P4mm", "property": "lattice thermal conductivity", "of": {"temperature_K": 600}, "method": {"name": "the phonons' Boltzmann equation with three-phonon, four-phonon and isotope scattering but none by electrons, and wave-like tunnelling between branches, on forces from r²SCAN", "program": "The DFT code, phono3py 4.13 and FourPhonon 1.3, with our own scripts for the force constants", "known_error": "In our test on six metals, against the lattice's part in published calculations that have the electrons' scattering, three came within 15% and three were about 2 to 4 times too high, and four carbides and nitrides that we checked for their high values were 4 to 9 times too high."}, "notes": ["As and P are ordered here on sites with like surroundings, over which a real sample may mix them at random. The conductivity is the ordered model's. Scattering by disorder is left out, so the disordered alloy's may be several times lower, above all where it mixes unlike masses.", "The conductivity is a mean over directions, for the perfect lattice as it is at 0 K, whether or not that survives to this temperature.", "The force constants were fitted to the forces in 140 randomly displaced supercells, without the long-range forces of Born charges, which need a gap.", "In r²SCAN the crystal has no gap, or one of under 0.1 eV. Heat that electrons carry, which is most of a good metal's, is left out, and so is their scattering of phonons. In our test, InAs, InSb and black phosphorus, whose calculated gaps are under 0.1 eV, came within 13% of their measured conductivities. Cu, TiC and θ-TaN came within 15% of the lattice's part in published calculations that have that scattering, but W was 4 times as high. Al was about 2 to 3.5 times as high as published even without it. TiN, HfN, TaC and NbC, which were checked for their high values, were 4 to 9 times as high as published lattice parts.", "The strongest bonds set the cubic forces' share, which says little of a loosely held atom.", "The carriers' medians are weighted by the heat that each mode carries, and that of the free path needn't be the product of the other two. These medians follow whichever modes still carry the heat, so more scattering can raise them.", "The carriers' speed along a direction is only its part that way, and the figures that name no direction are of the mean.", "Branches are counted from the lowest at each wavevector.", "The phonons' mesh has 1,183 wavevectors, and a listed mode's share of the heat is that of all its equivalent wavevectors together. The modes nearest Γ also stand for the longer waves that the mesh misses, so their shares, and those of the lowest frequencies, depend on the mesh. The four-phonon rates are sampled at random, so the lifetime and share of a mode that is scattered mostly that way can be far off.", "Tunnelling between branches is in the conductivity, and is left out of the shares of the heat and of the medians.", "An element's sites are numbered in the order in which the structure lists them.", "The heat capacity and the diffusivity too are the vibrations' alone.", "The supercells' electrons are smeared by 0.2 eV, which weakens any anomaly that comes from the Fermi surface.", "Wavevectors q are in the reciprocal axes of the conventional cell."], "caution": "Some of these results are doubtful; see the notes after them.", "values": {"conductivity_W_per_m_K": 1.6, "conductivity_by_axis_W_per_m_K": {"a": 2.0, "b": 2.0, "c": 0.72}, "isotopically_pure_conductivity_W_per_m_K": 1.6, "conductivity_in_100_nm_grains_W_per_m_K": 1.4, "conductivity_by_axis_within_one_100_nm_grain_W_per_m_K": {"a": 1.8, "b": 1.8, "c": 0.52}, "frequency_below_which_heat_is_carried_in_100_nm_grains_cm-1": {"50%": 70, "90%": 356}, "percent_of_heat_by_the_lowest_three_branches_in_100_nm_grains": 48, "lattice_thermal_diffusivity_mm2_per_s": 0.7, "isochoric_heat_capacity_MJ_per_m3_K": 2.21, "heat_carriers": {"median_free_path_nm": 5.4, "median_speed_km_per_s": 2.2, "median_lifetime_ps": 3.2, "percent_of_heat_capacity_that_carries_half_the_heat": 2.5}, "heat_carriers_along_the_best_direction": {"median_speed_km_per_s": 1.8, "median_lifetime_ps": 2.2, "percent_of_heat_capacity_that_carries_half_the_heat": 2.5}, "heat_carriers_along_the_worst_direction": {"median_speed_km_per_s": 2.0, "median_lifetime_ps": 9.9, "percent_of_heat_capacity_that_carries_half_the_heat": 0.12}, "frequency_below_which_heat_is_carried_cm-1": {"50%": 58, "90%": 345}, "percent_of_heat_by_frequency_cm-1": {"0 to 50": 45, "50 to 100": 22, "100 to 150": 6, "150 to 200": 2, "200 to 250": 1, "250 to 300": 2, "300 to 350": 13, "350 to 400": 5, "over 400": 5}, "percent_of_heat_by_branch": {"1": 18, "2": 15, "3": 21, "4": 3, "5": 4, "6": 2, "7 to 24": 37}, "modes_that_carry_the_most_heat": [{"branch": 3, "at": "q = (1/13, 0, 0)", "equivalent_wavevectors": 4, "frequency_cm-1": 30, "speed_km_per_s": 4.7, "lifetime_ps": 16, "percent_of_heat": 4.5}, {"branch": 3, "at": "q = (0, 0, 1/7)", "equivalent_wavevectors": 2, "frequency_cm-1": 21, "speed_km_per_s": 3.6, "lifetime_ps": 50, "percent_of_heat": 4.0}, {"branch": 3, "at": "q = (1/13, 0, 1/7)", "equivalent_wavevectors": 8, "frequency_cm-1": 36, "speed_km_per_s": 4.2, "lifetime_ps": 10, "percent_of_heat": 3.9}, {"branch": 2, "at": "q = (1/13, 1/13, 0)", "equivalent_wavevectors": 4, "frequency_cm-1": 25, "speed_km_per_s": 2.8, "lifetime_ps": 22, "percent_of_heat": 1.9}, {"branch": 1, "at": "q = (1/13, 0, 1/7)", "equivalent_wavevectors": 8, "frequency_cm-1": 18, "speed_km_per_s": 2.1, "lifetime_ps": 19, "percent_of_heat": 1.8}, {"branch": 3, "at": "q = (1/13, 1/13, 1/7)", "equivalent_wavevectors": 8, "frequency_cm-1": 45, "speed_km_per_s": 3.9, "lifetime_ps": 5.2, "percent_of_heat": 1.6}, {"branch": 2, "at": "q = (1/13, 1/13, 1/7)", "equivalent_wavevectors": 8, "frequency_cm-1": 27, "speed_km_per_s": 2.6, "lifetime_ps": 11, "percent_of_heat": 1.5}, {"branch": 1, "at": "q = (1/13, 0, 0)", "equivalent_wavevectors": 4, "frequency_cm-1": 14, "speed_km_per_s": 2.3, "lifetime_ps": 20, "percent_of_heat": 1.4}], "heat_capacity_weighted_anharmonic_linewidth_percent_of_frequency": 7.5, "that_linewidth_without_four_phonon_scattering_percent": 4.3, "cubic_forces_at_classical_thermal_displacements_percent_of_harmonic": 29, "four_phonon_percent_of_heat_carrying_phonons_scattering": 25, "tunnelling_percent_of_conductivity": 12}, "structure": {"cell": {"a": 4.196, "c": 8.33}, "sites": [["La", "1a", 0, 0, 0], ["La", "1b", 0.5, 0.5, 0.2798], ["Pd", "2c", 0.5, 0, 0.6496], ["As", "1a", 0, 0, 0.4854], ["P", "1b", 0.5, 0.5, 0.7855], ["O", "2c", 0.5, 0, 0.14]], "relaxed_in": "r²SCAN", "starting_structure": "a calculated one from the Open Quantum Materials Database"}, "ground_state": {"method": "r²SCAN", "program": "dft", "energy_above_hull_meV_per_atom": 8, "magnetic_order": "none"}, "notes_on_the_results": {"notes": ["The conductivity would be 48% higher without four-phonon scattering, and 2% lower in the relaxation-time approximation.", "Our own correction for the longest sound waves, which phono3py's mesh samples poorly, gives 8% of the conductivity.", "The grains' walls are taken to scatter every phonon. The conductivity in grains includes 0.18 W/(m K) of tunnelling, which was calculated again with the walls' scattering added to the modes' widths. The values by axis within one grain include tunnelling.", "Tunnelling isn't calculated again for the mean values without four-phonon scattering and with one isotope of each element, but is held at 0.18 W/(m K).", "By the fitted force constants, the lowest optical mode at Γ is 59 cm⁻¹, moving the atoms mostly perpendicular to c, with 44% of its kinetic energy on La (24% on La1 and 19% on La2) and 43% on Pd; and the lowest mode of the waves that double the cell, at Z, is 39 cm⁻¹, moving the atoms mostly perpendicular to c, with 45% of its kinetic energy on La (25% on La2 and 20% on La1), 33% on Pd and 14% on As. Under 40 cm⁻¹ the fit can be off by tens of cm⁻¹, and can hide a weak instability. A mode can be low because its atoms are heavy, so these shares needn't show which atom is held most loosely.", "At 600 K its phonons are strongly damped. Heat then also shifts their frequencies, which is left out, and can change the value by a third or more.", "A separate calculation of its harmonic spectrum, by frozen waves, found no imaginary mode at its own wavevectors."]}, "run_times": {"this_property": ["Drawing of randomly displaced supercells: 1 s on 4 vCPUs (AMD EPYC).", "r²SCAN single point, 144 runs: from 13 s (24 atoms, 45 k-points) to 55 s (40 atoms, 4×4×4 k-mesh) on 16 vCPUs, summing to 55 min.", "phono3py and FourPhonon, phonon Boltzmann transport with three-phonon scattering and randomly sampled four-phonon processes, after a fit of force constants to given forces (8 atoms, 1,183 three-phonon q-points): 5.8 min on 16 vCPUs (AMD EPYC).", "Together these used 16 vCPU-hours."]}}